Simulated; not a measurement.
{"material": "amorphous SiO₂/largely crystalline HfO₂ with an oxide layer of 50% B and 50% V", "family": "dipole layers between amorphous silica and largely crystalline hafnia", "design": {"dopant": "B", "codopant": "V", "share": 50}, "added_cations_1e14_per_cm2": {"B": 3.63, "V": 3.63}, "method": "Learned potentials made this structure. NEP89 quenched the two films, and PET-MAD relaxed them, and then, with every mass set to 25 u, melted the middle of the stack at 5000 K, held it at 3200 K for 4.5 ps, cooled it to 1400 K in 9 ps and then to 100 K, and relaxed it. r²SCAN at 500 eV (PAW, Γ point, dipole correction) then relaxed it for up to 12 steps, towards 0.12 eV/Å. Atoms tagged 0 stayed where the potentials put them, and those tagged 2 moved as one body. The undoped stacks' and crystalline oxides' values were calculated beforehand in the DFT code, with the same PAW files. A threshold shift is the vacuum step of a blank, which is the same stack with a layer of HfO₂, less this stack's.", "check_against_measurements": "This method missed its check: for six elements, differences between mean shifts were 0.32 V off, where 0.25 was allowed and predicting no change gives 0.44. That supports a large change's direction, and not its size. The other quantities are unchecked. No measured shift was compared for B. No measured shift was compared for V.", "limits": "There is no silicon channel, gate metal or fixed charge, and the layer was put at the interface by hand. The potentials have no explicit long-range electrostatics. PET-MAD's energies favour large dipoles more than r²SCAN's do, so it probably exaggerates differences between layers. The slab's free faces can set its gap. The melt's height is fixed by an assumed volume for each oxide, which the added thickness mostly repeats.", "note": "This is one small glass. Its step scatters from glass to glass by 0.6 to 1.2 V, depending on the layer, so only the mean of many is a prediction. A state's shares are as the DFT code divides it among the atoms, and another division would give other shares.", "zero_of_the_shifts": "The blank only adds HfO₂ to HfO₂, which should shift nothing, yet its vacuum step lies 0.26 ± 0.05 V from that of the stack with no layer, for an unknown cause. So the zero of these shifts is unsure by about that much, and those from the blank were mostly more negative than the measured ones. This layer's mean shift is negative from the blank and positive from the stack with no layer, so the calculation doesn't show which way it moves a threshold.", "threshold_shift_of_all_cells_V": {"mean": -0.164, "standard_error": 0.074, "cells": 119, "mean_from_the_stack_with_no_layer": 0.111}, "r2SCAN": {"vacuum_step_hafnia_less_silica_eV": -2.165, "slab_gap_eV": 0.649, "highest_filled_state_shares": {"O": 0.91, "Si": 0.07, "Hf": 0.0, "V": 0.03, "B": 0.0}, "lowest_empty_state_shares": {"O": 0.25, "Si": 0.0, "Hf": 0.03, "V": 0.71, "B": 0.0}, "threshold_shift_V": 1.075, "largest_force_left_eV_per_angstrom": 0.062, "dopants": {"B": {"effective_coordination_number": 3.16, "oxygen_bond_angstrom": 1.398, "share_of_its_oxygens_on_Si": 0.23, "share_of_its_oxygens_on_Hf": 0.69}, "V": {"effective_coordination_number": 3.89, "oxygen_bond_angstrom": 1.719, "share_of_its_oxygens_on_Si": 0.35, "share_of_its_oxygens_on_Hf": 0.53}}, "Si_O_Si_bridges": 43, "oxygens_on_one_Si": 10, "O_O_bonds": 0}, "structure_from_the_learned_potentials": {"cell_angstrom": [10.5, 10.5, 30.0], "elements": "O O O Si O O Si Si O O O O O O Si O O Si Si O O O Si O O Si Si Si Si O O O Si Si O O O O O O O O O Si O Si O O O O O O Si Si Si O Si O Si O Si O O Si O Si Si O O O O O O O Hf Hf O O O Hf O O O Hf O Hf Hf O O O O Hf O Hf O O Hf O Hf O Hf O O Hf O Hf O O O O O O Hf O O O O Hf Hf Hf O O O O O Hf O Hf O O O Hf Hf Hf O O Hf O Hf O O O O O V V B O O V O O O O O O O O V O O B O B O B O O", "tags": "010101000100110001111001111100000010100001110011001100111000000011110011212111122111122221111111211112222122122221112211222111121211211221221121111111111111111111111111", "positions_angstrom": [[1.491, 1.993, 9.046], [2.166, 4.214, 10.399], [9.067, 2.102, 5.54], [5.581, 7.461, 11.726], [9.126, 8.83, 7.698], [0.763, 5.895, 11.68], [10.117, 4.784, 8.422], [3.852, 3.66, 6.709], [1.049, 8.034, 7.765], [4.71, 8.314, 10.611], [8.272, 7.332, 5.698], [5.706, 0.946, 8.267], [7.409, 2.383, 9.606], [0.36, 10.125, 9.276], [5.2, 6.271, 7.324], [8.322, 10.027, 5.503], [3.523, 3.583, 8.27], [0.578, 1.035, 10.016], [0.656, 1.836, 12.797], [0.457, 3.339, 12.24], [7.519, 0.579, 12.57], [2.605, 4.09, 5.797], [10.39, 8.672, 8.701], [1.173, 0.886, 11.561], [6.124, 9.347, 14.828], [8.715, 3.058, 10.325], [6.64, 10.144, 11.569], [1.512, 4.491, 11.841], [1.323, 4.971, 6.172], [8.034, 4.657, 5.894], [4.728, 7.453, 6.318], [4.507, 6.543, 8.771], [7.152, 0.854, 9.018], [3.943, 8.838, 6.614], [2.372, 7.385, 10.09], [4.949, 4.838, 6.62], [9.652, 4.384, 9.912], [9.481, 3.463, 7.718], [6.614, 1.457, 5.822], [8.233, 0.871, 7.8], [0.058, 4.29, 5.432], [7.302, 10.171, 10.074], [4.225, 2.07, 13.251], [3.771, 7.818, 9.413], [1.112, 4.947, 7.8], [1.286, 8.006, 6.152], [9.681, 1.756, 10.322], [3.705, 2.186, 10.545], [4.82, 10.1, 6.187], [6.773, 6.34, 7.585], [2.61, 4.473, 13.065], [10.304, 7.741, 10.045], [9.26, 3.594, 6.101], [5.319, 1.043, 6.677], [2.737, 2.977, 9.528], [4.597, 7.58, 13.151], [4.781, 1.957, 11.718], [9.29, 6.03, 7.783], [9.034, 8.709, 6.074], [0.013, 8.662, 5.424], [8.076, 6.075, 6.701], [2.578, 8.879, 5.764], [1.52, 6.485, 5.675], [8.101, 0.973, 6.177], [9.374, 4.506, 15.982], [1.065, 7.317, 10.996], [8.747, 0.171, 13.499], [1.285, 8.221, 12.352], [3.565, 8.89, 8.193], [4.25, 2.17, 6.281], [6.684, 8.641, 12.11], [5.237, 0.424, 11.509], [6.83, 5.38, 23.87], [8.403, 5.044, 18.396], [4.118, 5.618, 23.969], [4.381, 9.394, 20.397], [8.311, 10.268, 15.0], [2.261, 6.489, 20.865], [9.822, 7.016, 14.311], [4.235, 1.715, 24.009], [8.142, 0.266, 24.011], [0.445, 10.286, 20.247], [2.564, 3.702, 20.7], [9.265, 8.832, 20.055], [10.468, 7.345, 20.7], [6.9, 7.308, 23.183], [1.336, 3.574, 22.4], [5.196, 7.33, 24.402], [10.416, 3.498, 23.989], [10.284, 3.021, 18.076], [3.133, 6.474, 18.384], [6.242, 3.738, 18.518], [8.137, 7.225, 19.368], [3.252, 2.234, 19.406], [8.311, 1.26, 21.614], [10.391, 8.415, 18.242], [9.492, 9.088, 23.804], [2.34, 9.147, 19.263], [3.872, 5.504, 20.286], [3.423, 0.822, 20.731], [9.331, 1.795, 19.922], [7.958, 8.066, 24.576], [8.245, 6.191, 22.038], [9.108, 5.117, 23.563], [5.625, 1.964, 22.576], [6.56, 0.476, 18.567], [2.649, 2.124, 22.927], [4.828, 5.405, 22.154], [9.17, 3.589, 20.638], [2.264, 5.03, 23.406], [2.913, 0.007, 24.168], [8.417, 9.021, 22.094], [6.32, 3.886, 22.421], [8.236, 7.03, 16.925], [3.106, 9.191, 21.943], [7.63, 2.252, 18.858], [10.191, 6.777, 24.049], [4.108, 8.944, 23.639], [4.813, 7.441, 17.958], [10.039, 7.646, 16.394], [4.565, 3.665, 24.484], [5.426, 0.025, 24.129], [7.953, 3.305, 23.468], [8.486, 10.423, 19.142], [6.512, 3.918, 16.559], [7.493, 4.829, 15.226], [6.484, 4.292, 20.512], [9.319, 1.81, 23.346], [4.77, 7.37, 20.078], [0.14, 0.36, 23.956], [6.073, 0.02, 20.53], [9.2, 5.538, 20.364], [6.762, 0.125, 22.503], [1.342, 7.117, 19.04], [0.337, 5.315, 19.16], [2.811, 7.358, 23.865], [1.622, 0.228, 22.436], [9.442, 9.342, 12.858], [1.228, 6.835, 22.657], [5.733, 8.779, 22.236], [0.326, 1.83, 21.798], [0.035, 5.162, 22.038], [0.77, 8.804, 22.772], [4.268, 4.142, 18.876], [3.049, 3.058, 14.073], [5.413, 7.761, 14.634], [7.034, 10.134, 15.505], [4.381, 7.547, 15.966], [1.806, 0.993, 18.694], [10.025, 4.57, 17.586], [6.985, 3.792, 13.71], [0.576, 9.021, 15.113], [5.127, 9.357, 18.401], [6.735, 0.238, 16.638], [8.234, 3.555, 11.776], [6.598, 6.564, 14.73], [3.454, 3.415, 15.563], [1.684, 1.942, 14.054], [0.11, 8.344, 13.646], [9.803, 1.359, 13.514], [5.097, 1.888, 18.584], [7.017, 3.502, 12.374], [0.646, 6.192, 16.991], [7.735, 6.497, 18.148], [6.331, 6.156, 18.098], [1.556, 10.302, 19.345], [5.93, 3.061, 11.685], [6.085, 6.028, 11.499]]}, "structure_after_r2SCAN": {"cell_angstrom": [10.5, 10.5, 30.0], "elements": "O O O Si O O Si Si O O O O O O Si O O Si Si O O O Si O O Si Si Si Si O O O Si Si O O O O O O O O O Si O Si O O O O O O Si Si Si O Si O Si O Si O O Si O Si Si O O O O O O O Hf Hf O O O Hf O O O Hf O Hf Hf O O O O Hf O Hf O O Hf O Hf O Hf O O Hf O Hf O O O O O O Hf O O O O Hf Hf Hf O O O O O Hf O Hf O O O Hf Hf Hf O O Hf O Hf O O O O O V V B O O V O O O O O O O O V O O B O B O B O O", "tags": "010101000100110001111001111100000010100001110011001100111000000011110011212111122111122221111111211112222122122221112211222111121211211221221121111111111111111111111111", "positions_angstrom": [[1.491, 1.993, 9.046], [2.095, 4.258, 10.345], [9.067, 2.102, 5.54], [5.495, 7.577, 11.825], [9.126, 8.83, 7.698], [0.79, 5.933, 11.728], [10.117, 4.784, 8.422], [3.852, 3.66, 6.709], [1.049, 8.034, 7.765], [4.729, 8.353, 10.591], [8.272, 7.332, 5.698], [5.706, 0.946, 8.267], [7.386, 2.38, 9.632], [0.34, 10.134, 9.284], [5.2, 6.271, 7.324], [8.322, 10.027, 5.503], [3.523, 3.583, 8.27], [0.557, 1.05, 10.016], [0.636, 1.878, 12.792], [0.439, 3.376, 12.223], [7.469, 0.696, 12.565], [2.605, 4.09, 5.797], [10.39, 8.672, 8.701], [1.141, 0.912, 11.565], [5.992, 9.634, 14.855], [8.686, 3.081, 10.345], [6.63, 10.219, 11.564], [1.513, 4.51, 11.822], [1.323, 4.971, 6.172], [8.034, 4.657, 5.894], [4.728, 7.453, 6.318], [4.507, 6.543, 8.771], [7.152, 0.854, 9.018], [3.943, 8.838, 6.614], [2.385, 7.434, 10.155], [4.949, 4.838, 6.62], [9.618, 4.405, 9.91], [9.481, 3.463, 7.718], [6.614, 1.457, 5.822], [8.233, 0.871, 7.8], [0.058, 4.29, 5.432], [7.324, 10.181, 10.086], [4.27, 2.054, 13.28], [3.774, 7.825, 9.419], [1.112, 4.947, 7.8], [1.286, 8.006, 6.152], [9.666, 1.788, 10.327], [3.654, 2.274, 10.601], [4.82, 10.1, 6.187], [6.773, 6.34, 7.585], [2.641, 4.433, 13.015], [10.306, 7.742, 10.045], [9.26, 3.594, 6.101], [5.319, 1.043, 6.677], [2.711, 3.008, 9.523], [4.446, 7.894, 13.188], [4.778, 2.029, 11.722], [9.29, 6.03, 7.783], [9.034, 8.709, 6.074], [0.013, 8.662, 5.424], [8.076, 6.075, 6.701], [2.578, 8.879, 5.764], [1.52, 6.485, 5.675], [8.101, 0.973, 6.177], [9.081, 4.815, 16.104], [1.051, 7.359, 11.031], [8.663, 0.308, 13.545], [1.147, 8.283, 12.39], [3.565, 8.89, 8.193], [4.25, 2.17, 6.281], [6.627, 8.741, 12.169], [5.241, 0.511, 11.426], [6.495, 5.748, 23.958], [8.064, 5.378, 18.496], [3.783, 5.986, 24.058], [4.074, 9.748, 20.484], [8.186, 10.512, 15.063], [1.948, 6.83, 20.96], [9.593, 7.176, 14.418], [3.899, 2.083, 24.097], [7.807, 0.634, 24.1], [0.118, 10.64, 20.33], [2.252, 4.056, 20.781], [8.94, 9.186, 20.127], [10.144, 7.714, 20.809], [6.564, 7.676, 23.271], [1.001, 3.942, 22.488], [4.861, 7.698, 24.491], [10.081, 3.866, 24.077], [9.949, 3.369, 18.221], [2.812, 6.84, 18.465], [5.932, 4.108, 18.555], [7.822, 7.578, 19.429], [2.945, 2.596, 19.462], [7.97, 1.631, 21.714], [10.081, 8.755, 18.32], [9.157, 9.456, 23.893], [2.012, 9.5, 19.371], [3.564, 5.848, 20.362], [3.158, 1.208, 20.785], [8.978, 2.164, 20.014], [7.623, 8.434, 24.664], [7.91, 6.559, 22.127], [8.773, 5.485, 23.651], [5.29, 2.332, 22.664], [6.238, 0.826, 18.625], [2.313, 2.492, 23.016], [4.493, 5.773, 22.243], [8.802, 3.951, 20.76], [1.929, 5.398, 23.495], [2.578, 0.375, 24.257], [8.082, 9.389, 22.182], [5.985, 4.254, 22.509], [7.966, 7.335, 16.996], [2.779, 9.588, 22.03], [7.299, 2.612, 18.93], [9.856, 7.145, 24.137], [3.772, 9.312, 23.727], [4.49, 7.804, 18.025], [9.767, 7.956, 16.468], [4.23, 4.033, 24.572], [5.091, 0.393, 24.217], [7.618, 3.673, 23.556], [8.154, 10.792, 19.262], [6.258, 4.262, 16.597], [7.253, 5.098, 15.224], [6.105, 4.638, 20.59], [8.984, 2.178, 23.434], [4.454, 7.727, 20.152], [-0.195, 0.728, 24.045], [5.764, 0.376, 20.598], [8.859, 5.898, 20.458], [6.427, 0.493, 22.592], [1.026, 7.469, 19.152], [-0.006, 5.672, 19.274], [2.476, 7.726, 23.953], [1.286, 0.596, 22.524], [9.307, 9.438, 12.939], [0.893, 7.203, 22.746], [5.398, 9.147, 22.324], [-0.008, 2.199, 21.885], [-0.303, 5.525, 22.124], [0.435, 9.172, 22.86], [3.952, 4.514, 18.92], [3.075, 3.054, 14.06], [5.19, 8.087, 14.7], [6.904, 10.383, 15.573], [4.124, 7.936, 16.018], [1.492, 1.343, 18.79], [9.708, 4.911, 17.704], [6.946, 3.963, 13.722], [0.441, 9.162, 15.132], [4.783, 9.722, 18.48], [6.611, 0.433, 16.738], [8.197, 3.597, 11.792], [6.323, 6.843, 14.82], [3.452, 3.445, 15.548], [1.688, 1.972, 14.03], [-0.027, 8.42, 13.694], [9.777, 1.438, 13.523], [4.791, 2.251, 18.608], [6.973, 3.624, 12.392], [0.342, 6.507, 17.097], [7.426, 6.831, 18.213], [6.012, 6.525, 18.157], [1.231, 10.656, 19.434], [5.88, 3.177, 11.708], [5.92, 6.107, 11.782]]}, "run_times": ["melt and quench of 2 cells with the learned potential PET-MAD, 64 runs (168 atoms): 3,073 to 8,856 s each on 4 vCPUs (AMD EPYC, Intel Xeon).", "r²SCAN relaxation, 128 runs (168 atoms): 133 to 904 s each on 16 vCPUs (AMD EPYC, Intel Xeon).", "HSE06 single point, 4 runs (168 atoms): 426 to 1,150 s each on 16 vCPUs (AMD EPYC, Intel Xeon)."]}